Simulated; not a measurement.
{"material": "amorphous AlN", "defect": "Y in place of Al", "method": "These results are calculated by density functional theory, in the hybrid HSE06 unless a key names another functional. The film is modelled by 6 periodic cells, with no surface, which were chosen from 12 for a low energy and a wide gap. First the learned potential PET-MAD-S 1.6 quenched them from the melt at about 100 K/ps, with springs to keep hot anions from pairing. r²SCAN then aged each by keeping whichever of over 100 local disturbances lowered it, and r²SCAN+rVV10 relaxed it to zero stress. Plain r²SCAN then relaxed its atoms once more. Each site is a random Al atom of a cell. The film only relaxes about the defect, and isn't melted or annealed with it, so an impurity that was there during growth may be bonded otherwise. Our plane-wave PAW DFT code relaxed each charge at fixed volume and spin, first in r²SCAN (500 eV) from distorted starts and from the neighbouring charges' structures, and then in HSE06 (450 eV) from the best of those, at the k-point (¼, ¼, ¼), with Γ too for the band edges. Spin–orbit coupling and zero-point motion are left out. Charged cells have Kumagai and Oba's correction, and vertical levels that of Gake et al., both in our own code, with the film's dielectric constants from perturbation theory in r²SCAN, at Γ in one to three of its cells. A carrier that is trapped away from the defect gets a point charge of its own, even in a neutral cell. With a distant carrier the correction is rough, and can be off by more than the error stated below.", "known_error": "In our tests, mostly on vacancies, H and main-group guests in oxides and nitrides, a site's thermodynamic level in HSE06 moved by 0.05 eV in VASP at the same structures (root mean square), by 0.2 in a cell four times as large, and by 0.2 with 60% more starts, which moved a mean of six sites by 0.1. Most hardly moved, and a few by 1 eV or more. Those starts moved HSE06's vertical levels by 0.4 eV, and formation energies in both HSE06 and r²SCAN by 0.2, apart from two sites in Si₃N₄. Where we compared them, HSE06's gaps of such cells lay from about 1.5 eV under measured ones (SiO₂ and AlN) to about 1 over (Nb₂O₅), so whether a level near an edge is in a real film's gap isn't settled.", "check_against_measurements": "We found no measured level of an identified defect in an amorphous nitride. In HSE06, eleven vertical levels in amorphous oxides were 0.9 eV from measured absorption, photoemission and detrapping energies (root mean square), which misses our bar of 0.6, though an absorption also has the attraction that these leave out. The error in a change was 1.2 eV, against 2.1 for predicting none. HSE06's thermodynamic levels in two silicate glasses failed against redox potentials in melts: under 80% of pairs were in order, and changes were worse than predicting none. A melt compensates each charge and these cells don't, and the errors follow the defect's charge, by about 1 eV for each unit.", "definitions": "A level is the Fermi level at which two relaxed charges are equal in energy, whatever barrier lies between them. A vertical level keeps the atoms of its first charge, and has no attraction between electron and hole. Each method's edges are its own highest filled and lowest empty levels of the same cell with nothing added. They can be tail states, and they and the film's own traps can lie on the miscoordinated atoms that a fast quench leaves. U is the level at which a charge gains an electron less that at which it loses one. It is given only at sites where every carrier is on or beside the defect, and the spin on the Y changes in both steps with no bond between anions made or broken, so its mean needn't be the difference of the mean levels. A carrier counts as spread if under about half of it lies in a sphere of 15 atoms' volume. So small a cell can't hold a shallow, hydrogen-like state. A state with no unpaired electron is spin-restricted. Each method has its own state of each charge, which is the lowest that it found, except that one with a spread carrier has to be 0.7 eV lower to count, and one with a carrier trapped elsewhere 0.5 eV. Charges that weren't tried can be lower, as the film itself can trap further carriers. A bond is any contact within 0.45 Å of the covalent radii's sum that no third atom bridges at over 80°. But two cations, or two anions, that have two N or O neighbours in common count as bonded only if they share a filled orbital near the gap. Formation energies have the Fermi level at the method's own valence edge, and exchange atoms with hcp Y and fcc Al. They leave out what the glass itself gained, where undoing the defect shows a gain. If the Y held all the change, its formal valence would be the charge plus 3. An atom's spin or share is that in its Voronoi cell. Where a state lists contacts between the film's cations, two that have an N or O neighbour in common appear only if they share a filled orbital near the gap. A real bond can be missing from that list.", "charges_tried": ["+1", "0", "−1"], "site": "2 of 6", "place_angstrom": [10.16, 3.33, 4.6], "bonds_of_the_Al_that_was_there_in_r2scan": "N at 1.95, N at 1.96, N at 2.06, N at 2.10, N at 2.17 Å", "the_host_cells_atoms_by_number_of_bonds_in_r2scan": {"Al": {"4": 53, "5": 1}, "N": {"3": 3, "4": 47, "5": 4}}, "structure_before_relaxing_made_from_the_r2scan_host": {"lattice_angstrom": [[10.742, 0.172, 0.075], [0.171, 10.471, 0.019], [0.075, 0.019, 10.5]], "positions_angstrom": {"Al1": [9.69, 9.72, 7.01], "Al2": [7.96, 9.55, 8.85], "Al3": [1.44, 8.72, 1.85], "Al4": [1.28, 1.57, 2.38], "Al5": [2.78, 4.2, 3.59], "Al6": [6.83, 9.28, 5.99], "Al7": [10.4, 0.65, 5.07], "Al8": [3.72, 4.51, 6.25], "Al9": [6.94, 7.58, 0.32], "Al10": [4.84, 2.05, 5.24], "Al11": [8.0, 5.12, 9.97], "Al12": [9.15, 7.67, 5.15], "Al13": [3.3, 7.26, 6.69], "Al14": [6.4, 3.87, 7.47], "Al15": [8.23, 5.8, 2.76], "Al16": [6.17, 9.57, 2.76], "Al17": [10.28, 2.61, 10.4], "Al18": [5.05, 0.64, 0.09], "Al19": [1.23, 2.84, 7.43], "Al20": [0.98, 8.17, 5.29], "Al21": [10.29, 7.04, 7.98], "Al22": [7.89, 0.33, 0.85], "Al23": [9.66, 4.16, 7.92], "Al24": [7.35, 6.65, 7.87], "Al25": [6.03, 6.6, 5.17], "Al26": [0.75, 3.98, 2.06], "Al27": [9.0, 8.18, 1.91], "Al28": [2.38, 1.64, 5.2], "Al29": [8.74, 3.0, 1.98], "Al30": [2.7, 0.1, 10.37], "Al31": [10.61, 9.78, 9.91], "Al32": [7.98, 2.14, 9.49], "Al33": [5.94, 2.25, 2.35], "Al34": [1.61, 10.34, 7.5], "Al35": [5.25, 5.43, 2.08], "Al36": [3.67, 3.27, 0.72], "Al37": [10.5, 6.81, 0.25], "Al38": [5.08, 8.67, 8.66], "Al39": [6.81, 4.18, 4.36], "Al40": [0.39, 6.34, 3.15], "Al41": [6.09, 0.75, 7.74], "Al42": [3.8, 10.45, 2.84], "Al43": [4.26, 8.19, 0.99], "Al44": [1.86, 4.78, 9.13], "Al45": [0.87, 5.23, 5.67], "Al46": [8.82, 1.64, 6.78], "Al47": [7.56, 1.15, 4.05], "Al48": [3.49, 7.35, 3.75], "Al49": [4.03, 9.53, 5.79], "Al50": [2.53, 5.95, 1.22], "Al51": [3.65, 2.29, 8.17], "Al52": [4.74, 5.85, 9.6], "Al53": [2.29, 7.85, 9.4], "N54": [0.79, 4.61, 3.87], "N55": [3.53, 5.72, 2.81], "N56": [0.39, 3.41, 9.02], "N57": [9.34, 7.14, 3.39], "N58": [7.48, 7.48, 6.11], "N59": [5.32, 9.75, 7.14], "N60": [4.55, 7.74, 5.32], "N61": [1.57, 7.81, 3.53], "N62": [0.93, 6.51, 9.1], "N63": [2.83, 3.93, 7.79], "N64": [2.39, 3.09, 2.1], "N65": [3.68, 1.76, 9.99], "N66": [10.7, 3.88, 6.39], "N67": [8.13, 2.98, 7.82], "N68": [7.93, 10.48, 7.16], "N69": [1.64, 9.71, 9.27], "N70": [3.88, 7.24, 8.48], "N71": [10.51, 8.65, 0.97], "N72": [5.34, 3.69, 1.46], "N73": [2.52, 7.71, 0.72], "N74": [2.37, 1.4, 7.1], "N75": [3.26, 4.91, 10.36], "N76": [5.11, 0.66, 1.93], "N77": [10.51, 0.79, 7.04], "N78": [9.68, 8.77, 8.57], "N79": [5.3, 2.29, 7.2], "N80": [2.29, 8.91, 6.43], "N81": [6.5, 5.85, 3.45], "N82": [7.02, 9.94, 4.32], "N83": [5.84, 4.86, 5.97], "N84": [10.11, 9.33, 5.25], "N85": [6.37, 5.2, 8.84], "N86": [0.86, 1.57, 4.19], "N87": [4.47, 8.69, 2.73], "N88": [8.46, 3.47, 0.13], "N89": [6.22, 2.47, 4.19], "N90": [2.58, 5.88, 5.79], "N91": [8.96, 5.8, 8.41], "N92": [6.87, 8.1, 9.02], "N93": [9.37, 0.86, 10.11], "N94": [3.4, 3.2, 4.99], "N95": [10.62, 6.93, 6.13], "N96": [10.56, 2.64, 1.69], "N97": [3.75, 0.51, 4.64], "N98": [8.46, 6.46, 0.81], "N99": [8.97, 1.82, 4.99], "N100": [5.36, 6.72, 0.66], "N101": [0.66, 5.66, 1.41], "N102": [6.74, 0.72, 9.64], "N103": [7.73, 1.5, 2.19], "N104": [7.48, 9.09, 1.38], "N105": [2.2, 10.48, 1.74], "N106": [8.65, 4.13, 3.47], "N107": [4.48, 9.54, 10.19], "Y108": [10.16, 3.33, 4.6]}}, "gap_in_hse06_ev": 3.49, "gap_in_r2scan_ev": 2.74, "levels": [{"charges": "+1/0", "above_valence_edge_in_hse06_ev": 0.6, "below_conduction_edge_in_hse06_ev": 2.89, "above_valence_edge_in_r2scan_ev": 0.12, "notes_on_hse06": ["Here a carrier lies mainly on the film's atoms beyond the defect's first neighbours at charge +1, in a trap that the film has anyway or that the defect made."]}, {"charges": "0/−1", "above_valence_edge_in_hse06_ev": 3.26, "below_conduction_edge_in_hse06_ev": 0.23, "above_valence_edge_in_r2scan_ev": 2.61, "notes_on_hse06": ["Here a carrier lies mainly on the film's atoms beyond the defect's first neighbours at charge −1, in a trap that the film has anyway or that the defect made."]}], "states_in_hse06": [{"charge": "+1", "unpaired_electrons": 1, "carriers": "some trapped elsewhere in the film", "lowest_of_the_charges_tried_at_fermi_levels": "below 0.60 eV", "formation_energy_in_r2scan_ev": -0.8, "correction_included_in_hse06_ev": 0.36, "bonds_of_the_added_Y": "N at 2.18, N at 2.24, N at 2.26, N at 2.33, N at 2.39, N at 2.76 Å", "atoms_with_most_spin": [{"atom": "N90", "spin": 0.7, "from_the_added_atom_angstrom": 4.5, "bonds": "Al at 1.81, Al at 1.85, Al at 1.85 Å"}, {"atom": "N63", "spin": 0.16, "from_the_added_atom_angstrom": 5.0, "bonds": "Al at 1.88, Al at 1.90, Al at 1.90, Al at 1.96 Å"}], "unpaired_electrons_tried_in_either_method": [1], "starts": {"HSE06": 3, "r²SCAN": 9}, "largest_force_ev_per_angstrom": 0.017, "relaxed_positions_of_atoms_that_moved_over_0.15_angstrom": {"Al8": [3.88, 4.4, 6.26], "Al29": [8.61, 3.03, 1.9], "Al39": [6.68, 4.2, 4.26], "N54": [0.95, 4.75, 3.87], "N66": [10.79, 3.95, 6.53], "N86": [0.91, 1.35, 4.19], "N90": [2.64, 5.76, 6.08], "N96": [10.5, 2.72, 1.82], "N99": [8.87, 1.6, 5.03], "N106": [8.37, 4.17, 3.31]}}, {"charge": "0", "unpaired_electrons": 0, "lowest_of_the_charges_tried_at_fermi_levels": "above 0.60 eV and below 3.26 eV", "formation_energy_in_r2scan_ev": -0.68, "bonds_of_the_added_Y": "N at 2.19, N at 2.25, N at 2.25, N at 2.29, N at 2.40, N at 2.79 Å", "unpaired_electrons_tried_in_either_method": [0], "starts": {"HSE06": 1, "r²SCAN": 9}, "largest_force_ev_per_angstrom": 0.014, "relaxed_positions_of_atoms_that_moved_over_0.15_angstrom": {"Al39": [6.67, 4.21, 4.26], "N54": [0.91, 4.74, 3.84], "N66": [10.83, 3.98, 6.53], "N86": [0.91, 1.36, 4.19], "N96": [10.5, 2.71, 1.81], "N99": [8.88, 1.59, 5.02], "N106": [8.37, 4.16, 3.31]}}, {"charge": "−1", "unpaired_electrons": 1, "carriers": "some trapped elsewhere in the film", "lowest_of_the_charges_tried_at_fermi_levels": "above 3.26 eV", "formation_energy_in_r2scan_ev": 1.93, "correction_included_in_hse06_ev": 0.0, "bonds_of_the_added_Y": "N at 2.19, N at 2.25, N at 2.26, N at 2.30, N at 2.39, N at 2.78 Å", "shortest_new_or_shortened_unbridged_contacts_between_the_films_cations": ["Al2–Al22 at 2.65 Å"], "atoms_with_most_spin": [{"atom": "Al2", "spin": 0.32, "from_the_added_atom_angstrom": 6.6, "bonds": "N at 1.83, N at 1.90, N at 1.94, Al at 2.65 Å"}, {"atom": "Al22", "spin": 0.16, "from_the_added_atom_angstrom": 5.4, "bonds": "N at 1.86, N at 1.93, N at 2.03, N at 2.09, Al at 2.65 Å"}], "other_minima": [{"uncorrected_energy_over_this_in_hse06_ev": 0.28, "unpaired_electrons": 1}], "unpaired_electrons_tried_in_either_method": [1], "starts": {"HSE06": 2, "r²SCAN": 9}, "largest_force_ev_per_angstrom": 0.032, "relaxed_positions_of_atoms_that_moved_over_0.15_angstrom": {"Al2": [8.06, 9.41, 8.93], "Al22": [7.87, 0.21, 0.73], "Al29": [8.61, 2.98, 1.89], "Al39": [6.66, 4.2, 4.25], "N54": [0.91, 4.73, 3.83], "N66": [10.84, 3.97, 6.52], "N86": [0.91, 1.36, 4.19], "N93": [9.47, 0.97, 10.11], "N96": [10.5, 2.72, 1.82], "N99": [8.87, 1.58, 5.04], "N104": [7.39, 9.03, 1.51], "N106": [8.36, 4.14, 3.29]}}]}